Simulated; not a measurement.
{"formula": "CaFeAl9", "space_group": "P6_3/mmc", "property": "Bader charges", "method": {"name": "r²SCAN, with Bader's analysis of the density", "program": "our DFT code", "known_error": "In our tests on over 100 crystals, our DFT code's and VASP's mean charges of an element differed by 0.01 e in the median, and by about 0.3 e at most, in perchlorates, where our DFT code's match a calculation with all the electrons."}, "notes": ["Sites are numbered by element in the order of the structure's list, and are given only where an element's atoms differ by 0.05 e or more.", "A Bader charge is not an oxidation state: in a salt it's usually smaller, and in an alloy it also counts how the atoms share the space.", "Our own script averages the atoms' charges, and gives any maximum of the density on a bond between two like atoms of a non-metal or metalloid to those atoms.", "Electrons between the atoms, as in an electride, count as an atom's unless the density has a maximum there.", "The remaining notes are on the crystal's structure and ground state.", "r²SCAN puts the magnetic metals Cr, Fe and Co too low in energy beside many of their compounds, so one that has been made can seem unstable, most of all where that element is among its competing phases."], "structure": {"cell": {"a": 7.414, "c": 8.078}, "sites": [["Ca", "2b", 0, 0, 0.25], ["Fe", "2c", "1/3", "2/3", 0.25], ["Al", "6h", 0.5233, 0.0466, 0.25], ["Al", "12k", 0.2096, 0.4192, 0.0217]], "relaxed_in": "r²SCAN", "starting_structure": "a guess, made by putting other elements into another crystal's structure, and relaxing or resizing it with learned potentials"}, "values": {"mean_charges_e": {"Ca": 1.39, "Fe": -5.21, "Al": 0.42}, "charges_of_unlike_sites_e": {"Al1": 0.62, "Al2": 0.33}, "mean_basin_volumes_Å3": {"Ca": 15.1, "Fe": 33.8, "Al": 15.9}}, "ground_state": {"method": "r²SCAN", "program": "our DFT code", "energy_above_hull_meV_per_atom": 15, "magnetic_order": "none"}, "run_times": {"this_property": ["Our DFT code, r²SCAN single point with Bader charges (22 atoms, 294 k-points): 21 s on 16 vCPUs (AMD EPYC)."]}}